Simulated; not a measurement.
{"formula": "Mn2Rh5ZnB2", "space_group": "P4/mbm", "property": "magnetic moments under pressure", "method": {"name": "r²SCAN, from cells of slightly less and more volume with the shape and atoms relaxed, at 0 K", "program": "dft", "known_error": "In our tests of r²SCAN on three strongly magnetic metals, the net moment's fall with pressure was within 12% of the measured one in two of them, but three times too small in YFe₂, and in 29 crystals whose d ln m/d ln V was 1 or more, another meta-GGA found no magnetic order in half, and typically differed by a factor of two in the rest."}, "notes": ["The remaining notes are on the crystal's structure and ground state.", "r²SCAN can give a metal moments that are too large, or that the real one lacks, and can choose the wrong order."], "values": {"log_moment_slope_with_log_volume": 0.35, "hydrostatic_bulk_modulus_GPa": 205}, "structure": {"cell": {"a": 9.274, "c": 2.892}, "sites": [["Mn", "4g", 0.177, 0.677, 0], ["Rh", "2c", 0, 0.5, 0.5], ["Rh", "8j", 0.0704, 0.2155, 0.5], ["Zn", "2a", 0, 0, 0], ["B", "4g", 0.3721, 0.8721, 0]], "relaxed_in": "r²SCAN", "starting_structure": "a calculated one from the Alexandria database"}, "ground_state": {"method": "r²SCAN", "program": "dft", "energy_above_hull_meV_per_atom": 0, "magnetic_order": "antiferromagnetic"}, "notes_on_the_results": {"notes": ["With 2% less and more volume (steps of 0.02 in ln V), and the shape and atoms relaxed, in the same magnetic order, the pressure changes by +4.31 and −3.89 GPa, which is a bulk modulus of 205 GPa. Each 1% of volume changes a by 0.37% and c by 0.27%.", "The integral of the spin density's size, which is 0.91 μB per atom, changes by −0.71% when squeezed and by +0.68% when stretched, so d ln m/d ln V is 0.35."]}, "run_times": {"this_property": ["r²SCAN relaxation in a fixed cell, 6 runs (40 atoms, 180 k-points, spin-polarised): from 2.3 min (2 steps) to 4.7 min (4 steps) on 16 vCPUs (Intel Xeon), summing to 21 min."]}}